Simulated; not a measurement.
{"material": "amorphous Si₆₀B₂₂Al₁₈ oxide", "nominal_atomic_percent": {"Al": 6.43, "B": 7.86, "O": 64.29, "Si": 21.43}, "how_its_cells_were_made": "The learned potential PET-MAD-S 1.6 cooled 6 melts of about 98 atoms (starting temperature 4300 to 4500 K) at 120 K/ps, with its pressure corrected to DFT's, to 45% of their starting temperature, and then to 300 K in a few ps. VASP, in r²SCAN+rVV10 without spin, then relaxed each glass's atoms and volume at 0 K. Springs kept the hot anions from pairing. So fast a quench leaves more disorder than a real glass has, and the composition may really crystallise or unmix.", "cell": "Number 1 of 6. One cell's values scatter about the glass's.", "atoms_in_the_cell": {"Al": 6, "B": 8, "O": 63, "Si": 21}, "structure": {"method": "A learned potential's quench, last relaxed in r²SCAN+rVV10 by our DFT code.", "cubic_cell_side_angstrom": 11.066, "positions_angstrom": {"Al": [[7.32, 10.17, 3.29], [1.27, 0.6, 5.96], [3.84, 9.69, 6.73], [0.61, 9.03, 6.42], [3.76, 2.17, 9.58], [2.41, 0.27, 0.42]], "B": [[3.77, 6.25, 0.98], [4.47, 7.44, 4.87], [3.91, 3.42, 2.89], [2.49, 4.51, 10.61], [4.64, 9.47, 3.81], [10.61, 4.11, 5.56], [1.31, 6.76, 10.46], [3.2, 1.6, 4.29]], "O": [[10.02, 3.19, 6.38], [9.47, 1.6, 8.46], [3.69, 8.34, 7.78], [2.59, 5.95, 7.65], [5.8, 2.89, 6.9], [9.65, 8.98, 6.79], [7.28, 8.89, 7.79], [6.76, 4.54, 0.35], [3.96, 9.26, 2.67], [0.99, 5.94, 3.31], [7.16, 0.29, 8.88], [3.46, 5.11, 0.27], [8.83, 7.37, 0.69], [7.44, 4.67, 6.11], [9.74, 5.52, 10.1], [5.52, 7.26, 4.03], [9.68, 9.74, 1.6], [9.29, 8.07, 9.3], [3.58, 1.84, 7.89], [9.91, 5.26, 5.27], [7.14, 4.36, 8.74], [5.19, 3.05, 9.9], [0.23, 7.43, 10.88], [11.04, 3.73, 8.66], [7.11, 5.64, 2.69], [3.76, 6.46, 5.4], [1.0, 8.14, 7.86], [8.71, 10.0, 4.31], [1.93, 1.2, 4.46], [1.21, 5.27, 10.52], [5.75, 10.17, 3.95], [2.85, 7.18, 1.3], [10.62, 3.24, 0.15], [2.22, 9.71, 0.79], [0.49, 7.81, 5.22], [1.28, 1.39, 0.99], [0.51, 3.44, 2.49], [9.91, 1.38, 1.88], [2.38, 7.24, 9.84], [5.06, 6.35, 1.38], [7.6, 0.12, 1.94], [9.08, 0.24, 10.7], [5.1, 3.87, 2.37], [0.78, 3.93, 5.01], [3.61, 0.72, 10.46], [2.15, 10.18, 6.4], [0.8, 1.58, 7.3], [8.7, 6.6, 7.29], [4.1, 1.52, 5.34], [7.76, 2.42, 10.34], [8.04, 11.04, 6.52], [5.36, 10.51, 7.03], [10.07, 7.52, 3.01], [3.49, 3.91, 6.19], [5.23, 5.46, 7.33], [7.57, 8.34, 2.69], [4.13, 8.81, 5.03], [10.83, 10.68, 5.73], [7.96, 6.93, 4.85], [1.44, 8.51, 2.97], [2.48, 3.34, 10.05], [2.92, 4.3, 3.25], [3.71, 2.08, 3.09]], "Si": [[5.99, 5.03, 1.66], [0.48, 7.42, 3.69], [8.53, 5.83, 5.88], [4.24, 2.5, 6.62], [6.87, 10.47, 7.55], [9.24, 10.27, 5.78], [10.62, 2.46, 7.71], [2.42, 7.49, 8.22], [2.62, 8.68, 1.92], [9.75, 7.09, 10.48], [3.75, 5.42, 6.67], [6.66, 3.57, 10.1], [1.31, 4.38, 3.53], [8.69, 8.11, 7.81], [6.41, 4.33, 7.31], [0.08, 2.32, 1.41], [9.14, 8.28, 1.98], [7.03, 6.99, 3.56], [9.04, 0.16, 1.25], [8.36, 1.14, 9.56], [10.85, 4.34, 10.11]]}}, "density": {"method": "The volume that VASP's r²SCAN+rVV10 gave after the learned potential's quench.", "known_error": "It was 4% from the measured density (root mean square) in 45 oxide glasses and dense films.", "g_per_cm3": 2.26}, "thermal_conductivity": {"method": "Calculated by the harmonic theory of Allen and Feldman, in r²SCAN+rVV10 without spin, by our plane-wave PAW DFT code. That relaxed the cell's atoms again at its volume, to 0.003 eV/Å, and found its force constants by perturbation theory, at 500 eV and Γ. They were interpolated to 4×4×4 wavevectors, with the long-ranged forces of the Born charges. A mode's diffusivity sums its couplings to the others by the heat flux, and we gave that sum's delta function a Gaussian's standard deviation of 1.6 meV, which is four spacings of the lower half of the modes. The modes have Bose–Einstein statistics, and the structure is frozen at every temperature. Anharmonicity, the long free paths of sound waves, any electrons' heat and a film's interfaces are left out.", "known_error": "It usually reads low, and it failed its check on films. For about 55 bulk oxide glasses at room temperature, it gave a median 0.8 of the measured value, and 0.65 to 1.1 for eight in ten. About a quarter of those were measured as diffusivities, which we multiplied by our own heat capacities. For 19 oxide and nitride films the median was 0.8 too, but that range was 0.5 to 1.6, and it predicted the changes between one laboratory's films no better than assuming none. In–Zn and In–Ga–Zn oxides read 0.45 to 0.75, and no oxide of Hf or Zr could be checked. Other temperatures are nearly unchecked, and the cold values can be much lower still, as Si₃N₄'s was at 100 K.", "at_300_k_w_per_m_k": 0.866, "along_x_y_and_z_at_300_k_w_per_m_k": [0.8, 0.886, 0.911], "by_temperature_w_per_m_k": {"100 K": 0.432, "150 K": 0.598, "200 K": 0.716, "250 K": 0.801, "300 K": 0.866, "400 K": 0.955, "500 K": 1.01, "600 K": 1.05}}, "dielectric_response": {"method": "Perturbation theory in r²SCAN+rVV10 by our DFT code, on a shifted 2×2×2 mesh, with the ions' part from the harmonic modes at Γ. One soft mode can dominate that part in a cell.", "known_error": "These weren't themselves checked against measurements. In 356 oxide cells both constants were a median 2% above those of a method in VASP, whose static constant erred by about 25% against measured oxides. That one was 1.6 to 1.8 times too high for five of nine films with much La or Zr, and only 0.4 to 0.6 of the four highest measured constants, those of Nb₂O₅, SrTa₂O₆, LaLuO₃ and a bismuth borate.", "electronic_dielectric_constant": 2.23, "static_dielectric_constant": 4.18, "mean_born_charges_e": {"Al": 2.66, "B": 2.2, "O": -1.61, "Si": 3.23}}, "run_times": ["r²SCAN+rVV10 relaxation, perturbation theory with a field and Allen–Feldman sums in our DFT code (98 atoms): 400 s on 16 vCPUs (AMD EPYC)."]}